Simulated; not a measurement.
{"film": "amorphous In–Ga–Zn oxide (In:Ga:Zn = 2:1:2)", "defect": "one or two trapped holes", "method": "Plane-wave PAW DFT in our DFT code, at the one k-point (¼, ¼, ¼) and at the film's own fixed lattice. r²SCAN found the structures, with the middle of a smooth cutoff at 330 eV in the searches and then at 540 eV. HSE06, DD-PBE0 and HISS are single points at those structures, at 510 eV. DD-PBE0 has 1/ε∞ = 0.265 of exact exchange, by the film's calculated ε∞, and HISS is a double range-separated hybrid. An even number of electrons was relaxed without spin, and then tested for a lower magnetic state in r²SCAN, but not in the hybrids. \"HSE06, relaxed\" is no single point, but has each structure converged again in HSE06. At each charge DFT relaxed starting structures about the site. Where a first round of those gave a form of the wanted sort, with an even number of electrons, a learned potential proposed more. The lowest form of that sort was taken, which needn't be the lowest in the cell. Where hops were searched, it then settled, step by step, into any lower minimum that it reaches with its charge kept, either over less than 0.2 eV or, if that minimum is no hop away, by a way no higher than its lowest hop. The film wasn't annealed about it. No atom comes or goes, and charge 0 is the perfect film. At +2 two O are bonded, as a peroxide. The first starts lay within about 3.5 Å of the chosen O, and were followed wherever they relaxed to. At +1 one hole is trapped, within 4.2 Å of the chosen O, and may lie on other atoms. A single hole counts as trapped if two atoms have at least 0.45 of its spin in r²SCAN, by Hirshfeld's moments. r²SCAN tends to spread a hole, and to distort the film too little about it. It may find none where a hybrid would, and the hybrids' single points may bind one too weakly. That, or a missed form, would make the correlation energy U too low. So a hole was also relaxed in HSE06 directly, with the metals pushed back from one O near the defect, and the spin set there. It began from r²SCAN's lowest minimum, or from the form with no hole, and r²SCAN's starts may include its result. In \"HSE06, relaxed\", levels and comparisons between sites take the lower of the two forms, unless that hole went over 4.2 Å away. Where it's over 0.1 eV the lower, those comparisons leave out the other methods' values that involve this charge, as a film's means always do. They leave out those values in every method where HSE06's hole didn't stay at the defect, and r²SCAN's lies over 0.2 eV above one that spread or went elsewhere. A formation energy has the Fermi level at the same method's conduction edge and has Kumagai and Oba's correction for a charge's images. A level (q/q′) is the Fermi level at which those charges' lowest forms tie. Unless they say otherwise, levels are counted from the same method's conduction edge in the perfect cell, with its atoms at rest, so a positive one is in the band. The valence edge is that cell's highest filled level, and a level under it means that the holes would rather be in the band. Two charges' forms may lie at different places, and what is calculated from both then includes the energy of that move. A site that has no such form, as one that traps nothing, has no value. Two sites that lead to one form count once. Each quantity is over the sites that have it in all the methods shown, if there are at least four, and a method that lacks over a fifth of its sites isn't shown. Any groups are by the metals about the defect's anion, or for a level or a filling about the O that was taken out.", "film's_making": "The film is modelled by 7 cubic, periodic and stoichiometric cells of 161 atoms, with no surface and no hydrogen of their own. A learned potential cooled each from a melt, at 10 K/ps from 1,900 to 700 K, at no pressure. 1 more of this film's cells was dropped for beginning to crystallise. r²SCAN relaxed the cells to zero pressure, though a cube keeps a shear stress of about 1 GPa, and aged them: it put a vacancy (neutral, and +2) or a proton at each O, or a hydride beside each metal atom, relaxed, undid that and relaxed again, and kept any form that was over 0.04 eV lower with no O–O or metal–metal bond. A wider search can still find lower ones. A sputtered or ALD film isn't made so, and its structure may differ.", "known_errors": {"levels": "At 30 sites of ten such defects in three compositions, r²SCAN's search was repeated with up to twice the starts and other random shakes. Of their 55 forms, 51 kept their energy within 0.05 eV. The other four differed by 0.3 to 0.5 eV (20 to 35% of r²SCAN's mean gap), two each way, so a search can miss a lower form. In cells four times as large, relaxed again in r²SCAN at the lower cutoff and with no new search, 55 formation energies moved by 0.13 eV, and 39 levels by 0.12 (root mean squares; both about 9% of that gap). Those of charged added O, of two holes and of two trapped electrons moved by up to 0.5. One lone hole spread further there. At the same structures, 16 r²SCAN levels differed in VASP by 0.04 eV, and 47 formation energies by 0.08 (root mean squares; 3 and 6% of that gap). From each method's conduction edge, 27 two-electron levels of added O, and of N, F or Cl in an O's place, lay on average 0.60 eV higher in r²SCAN than in the RPA with G₀W₀'s edge, and 0.42 higher in HSE06 (20 and 14% of G₀W₀'s gap). DD-PBE0's and HISS's differed from the RPA's by 2 and 4% of it (root mean squares)."}, "lab_check": {"levels": "No energy or level of this defect in an amorphous film was compared with a measurement, so those and their trends with composition are unchecked. We found no sound measured energy of a peroxide of In, Ga or Zn. In crystals, the enthalpies of making Li₂O₂, SrO₂ and BaO₂ from their metals' oxides and O₂ were compared with measured ones, at 298 K and with r²SCAN's harmonic modes. HSE06's were too high by 0.29 eV for each added O (a root mean square; 49% of their size), which misses our bar of 0.2 eV, DD-PBE0's by 49%, HISS's by 41% and r²SCAN's by 27%. HSE06's changes between metals were off by 17% of the measured changes, within our bar of 50%. In crystalline β-Ga₂O₃ a spin resonance is put down to a hole that traps itself on one O, though that is disputed. r²SCAN's search found none there, which is a miss. HSE06's direct relaxation was added after that, and so doesn't count, but traps one, with its level 0.14 eV (3% of the gap) over the valence edge. HSE06's gap of amorphous InGaZnO₄ is 21% under measured ones, and DD-PBE0's and HISS's are 8 to 9% over."}, "density_g/cm³": 6.03, "sites": "7 in 7 cells, each an O that was chosen for having the largest share of its cell's highest filled level in r²SCAN", "of_which_are_in_a_lower_form_of_their_cell,_to_which_the_defect_led,_and_needn't_be_typical": 1, "mean_gap_eV": {"r²SCAN": 1.23, "HSE06": 2.34, "DD-PBE0": 3.18, "HISS": 3.26, "HSE06, relaxed": 2.4}, "sites_with_a_form_from_r²SCAN's_search,_by_charge": {"+2": 7, "+1": 5}, "the level (+2/0) from the conduction edge, in eV": {"sites": 7, "mean": {"r²SCAN": -1.3, "HSE06": -1.49, "DD-PBE0": -1.86, "HISS": -1.96, "HSE06, relaxed": -1.51}, "standard_deviation": {"r²SCAN": 0.26, "HSE06": 0.26, "DD-PBE0": 0.26, "HISS": 0.28, "HSE06, relaxed": 0.25}, "least": {"r²SCAN": -1.68, "HSE06": -1.82, "DD-PBE0": -2.19, "HISS": -2.24, "HSE06, relaxed": -1.84}, "most": {"r²SCAN": -0.9, "HSE06": -1.09, "DD-PBE0": -1.45, "HISS": -1.51, "HSE06, relaxed": -1.12}}, "the level (+2/+1) from the conduction edge, in eV": {"sites": 7, "mean": {"HSE06, relaxed": -1.21}, "standard_deviation": {"HSE06, relaxed": 0.39}, "least": {"HSE06, relaxed": -1.64}, "most": {"HSE06, relaxed": -0.65}}, "the level (+1/0) from the conduction edge, in eV": {"sites": 7, "mean": {"HSE06, relaxed": -1.82}, "standard_deviation": {"HSE06, relaxed": 0.15}, "least": {"HSE06, relaxed": -2.04}, "most": {"HSE06, relaxed": -1.53}}, "the level (+2/0) over the valence edge, in eV": {"sites": 7, "mean": {"r²SCAN": -0.07, "HSE06": 0.85, "DD-PBE0": 1.32, "HISS": 1.3, "HSE06, relaxed": 0.88}, "standard_deviation": {"r²SCAN": 0.29, "HSE06": 0.28, "DD-PBE0": 0.28, "HISS": 0.31, "HSE06, relaxed": 0.28}, "least": {"r²SCAN": -0.47, "HSE06": 0.49, "DD-PBE0": 0.97, "HISS": 0.99, "HSE06, relaxed": 0.52}, "most": {"r²SCAN": 0.4, "HSE06": 1.29, "DD-PBE0": 1.77, "HISS": 1.81, "HSE06, relaxed": 1.32}}, "the level (+2/+1) over the valence edge, in eV": {"sites": 7, "mean": {"HSE06, relaxed": 1.19}, "standard_deviation": {"HSE06, relaxed": 0.42}, "least": {"HSE06, relaxed": 0.72}, "most": {"HSE06, relaxed": 1.78}}, "the level (+1/0) over the valence edge, in eV": {"sites": 7, "mean": {"HSE06, relaxed": 0.58}, "standard_deviation": {"HSE06, relaxed": 0.18}, "least": {"HSE06, relaxed": 0.32}, "most": {"HSE06, relaxed": 0.92}}, "the correlation energy U, which is the second electron's level less the first's, in eV": {"sites": 7, "mean": {"HSE06, relaxed": -0.61}, "standard_deviation": {"HSE06, relaxed": 0.31}, "least": {"HSE06, relaxed": -1.21}, "most": {"HSE06, relaxed": -0.31}}, "the formation energy at charge +2, in eV": {"sites": 7, "mean": {"r²SCAN": 2.6, "HSE06": 2.98, "DD-PBE0": 3.72, "HISS": 3.92, "HSE06, relaxed": 3.03}, "standard_deviation": {"r²SCAN": 0.51, "HSE06": 0.51, "DD-PBE0": 0.52, "HISS": 0.57, "HSE06, relaxed": 0.5}, "least": {"r²SCAN": 1.8, "HSE06": 2.18, "DD-PBE0": 2.91, "HISS": 3.03, "HSE06, relaxed": 2.24}, "most": {"r²SCAN": 3.36, "HSE06": 3.65, "DD-PBE0": 4.37, "HISS": 4.49, "HSE06, relaxed": 3.68}}, "the formation energy at charge +1, in eV": {"sites": 7, "mean": {"HSE06, relaxed": 1.82}, "standard_deviation": {"HSE06, relaxed": 0.15}, "least": {"HSE06, relaxed": 1.53}, "most": {"HSE06, relaxed": 2.04}}}